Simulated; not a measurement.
{"formula": "ScHf2NiCu2Al3", "space_group": "Amm2", "property": "plasma frequency and Fermi velocity", "method": {"name": "r²SCAN", "program": "The DFT code and BoltzTraP2 26.3.1", "known_error": "In our tests on 28 metals, its plasma frequencies missed the measured ones by 13% in the median and were mostly too high, most of all in the magnets Fe and FeSn, at 1.7 and 2.6 times the measured."}, "notes": ["BoltzTraP2 interpolated the bands from 235 irreducible k-points. The sums over the Fermi surface are at 300 K, without spin–orbit coupling. The plasma frequency is Drude's, unscreened. All electrons are taken to have one mean free path λ, which isn't calculated. Correlations that make electrons heavier are left out."], "values": {"plasma_frequency_eV": 3.28, "rms_fermi_velocity_1e5_m_per_s": 3.65, "resistivity_times_mean_free_path_1e-16_ohm_m2": 17.5, "lowest_plasma_frequency_eV": 2.77, "highest_plasma_frequency_eV": 3.93, "resistivity_times_mean_free_path_along_best_axis_1e-16_ohm_m2": 12.3, "resistivity_times_mean_free_path_along_worst_axis_1e-16_ohm_m2": 23.5}, "structure": {"cell": {"a": 3.968, "b": 11.183, "c": 6.477}, "sites": [["Sc", "2a", 0, 0, 0], ["Hf", "4d", 0, 0.2056, 0.3815], ["Ni", "2a", 0, 0, 0.5849], ["Cu", "4e", 0.5, 0.1676, 0.0888], ["Al", "2b", 0.5, 0, 0.3463], ["Al", "4e", 0.5, 0.1216, 0.7083]], "relaxed_in": "r²SCAN", "starting_structure": "a calculated one from the Open Quantum Materials Database"}, "ground_state": {"method": "r²SCAN", "program": "dft", "energy_above_hull_meV_per_atom": 9, "magnetic_order": "none"}, "notes_on_the_results": {"notes": ["The plasma frequency is 3.93 eV along a, 3.03 along b and 2.77 along c, with a root mean square of 3.28. On their own k-mesh, these sums have 0.49 states per eV and atom at the Fermi level.", "The resistivity times λ is 12.3 × 10⁻¹⁶ Ω m² along a, 21.2 along b and 23.5 along c, with a harmonic mean of 17.5."]}, "run_times": {"this_property": ["r²SCAN single point with band energies (9 atoms, 324 k-points, bands at 92 k-points): 29 s on 4 vCPUs (AMD EPYC).", "r²SCAN single point with band energies, 2 runs (9 atoms, 324 k-points): 15 s (bands at 235 k-points) and 23 s (bands at 320 k-points) on 16 vCPUs (AMD EPYC).", "BoltzTraP2, band interpolation and Boltzmann transport, 2 runs (9 atoms, 6 bands): 3 s (92 irreducible k-points) and 4 s (235 irreducible k-points) on 4 vCPUs (AMD EPYC).", "Together these used 13 vCPU-minutes."]}}